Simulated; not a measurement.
{"formula": "Cu2HgSnTe2Se2", "space_group": "C2", "property": "point defect", "of": {"defect": "Dy on Hg's site"}, "method": {"name": "HSE06 supercell at one k-point, with the atoms held where r²SCAN+rVV10 left them after a search in PBEsol, and corrected for its size, with the 4f electrons of Dy held in the core, as many as Dy³⁺ has", "program": "VASP 6.6.1, with our DFT code for the band gap and the permittivities, and pydefect 0.10.1 for the correction", "known_error": "This sort of defect wasn't checked systematically, but donors' levels deeper than 0.1 eV were 0.3 eV from measured ones on average, and anion vacancies' 0.5 eV; any level at which the 4f shell of Dy gains or loses an electron is missing, and so is any charge that needs one; those tests had no host whose gap r²SCAN closes."}, "notes": ["Charges from +1 to −1 were calculated, in a supercell of 48 atoms whose images lie 11.2 Å apart. There, at one mean-value k-point, away from Γ, VASP relaxed eleven defect structures with PBEsol, and then, with r²SCAN+rVV10, the best at each charge that the defect held. A relaxation stops, often at its first step in the second functional, once it is predicted to gain under 4 meV more in the first or 8 meV in the second, and that gain is counted. One that runs out of steps may have up to 50 meV left. The size correction (after Kumagai and Oba) uses a static permittivity of 17 to 20 by axis, from our DFT code's perturbation theory with r²SCAN. That functional gives this crystal next to no gap, so the permittivity is a rough one, from a coarse k-mesh that avoids the points of high symmetry.", "The 4f electrons of Dy are held in the core, so any band edge, level or trapping that they would bring is left out.", "A shallow level's depth isn't the hybrid's own, since the model takes its mass and permittivity from the study in r²SCAN.", "The remaining notes are on the crystal's structure and ground state.", "r²SCAN+rVV10 puts Cu's and Ag's filled d levels too high, so such a compound's gap is typically 0.6 to 1.1 eV too narrow, and can close."], "caution": "Some of these results are doubtful; see the notes after them.", "values": {"host_band_gap_eV": 0.37, "stable_charges": [1, 0], "transition_levels": [{"charges": "+1/0", "above_valence_band_eV": 0.37, "below_conduction_band_eV": 0.0, "kind": "shallow donor"}]}, "structure": {"cell": {"a": 13.254, "b": 6.028, "c": 6.018, "beta": 116.4}, "sites": [["Cu", "4c", 0.2499, 0, 0.2766], ["Hg", "2a", 0, 0.4976, 0], ["Sn", "2b", 0, 0.0284, 0.5], ["Te", "4c", 0.1451, 0.7609, 0.8873], ["Se", "4c", 0.14, 0.2514, 0.3918]], "relaxed_in": "r²SCAN+rVV10", "starting_structure": "a calculated one from the Open Quantum Materials Database"}, "ground_state": {"method": "r²SCAN+rVV10", "program": "our DFT code", "energy_above_hull_meV_per_atom": 23, "magnetic_order": "none"}, "notes_on_the_results": {"notes": ["VASP then ran HSE06 on three of the defect's structures and on the perfect cell, with the atoms held. Those are the states that were stable in r²SCAN or might become so, and the hybrid hasn't tested any other charge. The valence-band top is the perfect cell's highest level, moved by r²SCAN's step from its k-point to the true top, and the gap of 0.4 eV is HSE06's by our DFT code. Spin–orbit coupling is left out, and may narrow that gap by up to a few tenths of an eV.", "As the Fermi level rises through the gap, the defect's charge goes from +1 to 0. (+1/0) is shallow: no deeper state of its electron was found, and a hydrogen-like model with a calculated band mass of 0.098 free-electron masses binds it by under 0.01 eV. No negative state was found to be stable in the gap.", "Counting from the valence-band top, the study from r²SCAN+rVV10's energies, in the same gap, has (+1/0) shallow, under 0.01 eV from the conduction-band bottom by a hydrogen-like model.", "At a charge of +1, it has 2 Se at 2.74 Å and 2 Te at 2.93 Å, where Hg had 2 Se at 2.70 Å and 2 Te at 2.80 Å.", "These further numbers aren't settled. Another state at a charge of 0 isn't counted, since a carrier has a wide orbital, which in so small a cell gains too much by exchange with itself. If it is counted, then by HSE06's own states, at +1 and 0, (+1/0) lies 0.61 eV inside the conduction band. The energy of so spread an electron depends on the cell. At its one k-point, the perfect crystal's lowest empty level lies 0.92 eV above the conduction-band bottom, and the electron gains up to 0.10 eV by exchange with itself.", "With so narrow a gap in r²SCAN the bands are far from parabolic, so the band mass is rough, and so is a shallow level's depth. Only the nearest neighbours are listed, so longer bonds may be left out.", "In r²SCAN+rVV10 the crystal's bands meet or nearly do, so its step to the valence-band top is rough."]}, "run_times": {"this_property": ["Our DFT code, r²SCAN single point, 2 runs (8 atoms): 18 s (50 k-points) and 82 s (432 k-points) on 4 vCPUs (Intel Xeon Platinum 8488C).", "Our DFT code, r²SCAN single point with band energies, 3 runs (8 atoms): from 15 s (5×5×5 k-mesh, bands at 4 k-points) to 2.2 min (200 k-points, bands at 296 k-points) on 4 vCPUs (Intel Xeon), summing to 2.8 min.", "Our DFT code, r²SCAN single point with band energies (8 atoms, 200 k-points, bands at 10 k-points): 6 s on 16 vCPUs (AMD EPYC).", "Our DFT code, HSE06 single point with band energies, 3 runs (8 atoms, 75 k-points): from 2.5 min (bands at 2 k-points) to 3.4 min (bands at 5 k-points) on 16 vCPUs (AMD EPYC), summing to 8.8 min.", "Our DFT code, HSE06 single point (8 atoms, 75 k-points): 73 s on 16 vCPUs (AMD EPYC).", "Our DFT code, r²SCAN DFPT permittivity and Born charges with their ground state (8 atoms, 42 k-points): 3.0 min on 16 vCPUs (AMD EPYC).", "Our DFT code, r²SCAN DFPT Γ-point phonons with their ground state (8 atoms, 42 k-points): 78 min on 4 vCPUs (Intel Xeon 6975P-C).", "pydefect, finite-size charge corrections, 11 runs: 1 to 4 s each on 4 vCPUs (AMD EPYC), summing to 27 s.", "Its runs, timed or not, include those on the perfect crystal, and the semilocal search for the defect's structures."]}}